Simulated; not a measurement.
{"material": "Fm-3m Pd(111) on Imma BaAg₂(011)", "family": "joints between two conductors", "design": {"substrate": "BaAg2", "film": "Pd", "fit": 1}, "method": "One abrupt interface between two stoichiometric slabs in vacuum, at 0 K, with the film strained to the substrate. Each crystal was relaxed beforehand in r²SCAN+rVV10 in VASP. The learned potential PET-MAD ranked its faces and endings, and with D3 chose the arrangement, and but for a ferromagnet set the film's thinning and inner displacements and each slab's far face, which DFT holds as they are. r²SCAN+rVV10 in our DFT code (PAW, 480 eV, dipole correction) relaxed up to 6 Å on each side of the interface, and the same atoms of each slab alone, for up to three pairs of endings. The values are those of the pair with the highest work of separation less what its two cuts cost in the potential.", "check_against_measurements": {"summary": "The works were compared with published values for 30 pairs. The 6 pairs of solid elements, whose values rest on estimated surface energies, were 0.27 J/m² off (root mean square), but the 24 of a metal on a carbide, nitride or boride, mostly measured as liquid drops and then raised by 28% (the median by which the solid metals' calculated surface energies exceed their liquids' measured surface tensions), were 1.3 J/m² too high on average, and their differences hardly beat predicting none (1.15 against 1.26 J/m²). The work functions of 41 faces, nearly all of elements, were 0.31 eV off, and 0.11 eV too low on average. Works between other compounds, and the distance, are unchecked. About a fifth of the library was added after this comparison: most of its magnets, ordered alloys and semimetals, every crystal of over 24 atoms, and those with Pr, Nd or a noble gas.", "properties": {"work of separation": {"bar": "missed, with an error in a change of 1.18 J/m², against a bar of 0.45 and 1.44 for predicting no change", "least_change_taken_as_resolved": "1.45 J/m²"}, "contact potential": {"bar": "missed, with an error in a change of 0.41 eV, against a bar of 0.30 and 0.82 for predicting no change", "least_change_taken_as_resolved": "0.45 eV"}}}, "warnings": ["Nothing tests whether the two crystals would react, or whether this interface could be grown. Other faces, endings or oxygen contents can give very different values."], "caution": "Some of these results are doubtful; see the notes after them.", "substrate": {"formula": "BaAg2", "space_group": "Imma", "lattice_lengths_A": [4.95, 7.989, 8.359], "face": "(011)", "cells_in_the_ending": 1, "outer_planes_before_relaxing": "BaAg, Ag at 1.1 Å, Ag at 2.3 Å", "bare_work_function_eV": 2.3}, "film": {"formula": "Pd", "space_group": "Fm-3m", "lattice_lengths_A": [3.897, 3.897, 3.897], "face": "(111)", "cells_in_the_ending": 1, "outer_planes_before_relaxing": "Pd, Pd at 2.3 Å", "bare_work_function_eV": 5.21}, "fit": "8 cells of Pd(111) on 2 of BaAg₂(011), with [1-21] along [100], in 57.2 Å² and 72 atoms; the film is strained by +4.9% and +3.7% in the plane and −3.7% along its normal", "values": {"work_of_separation_J_per_m2": 2.58, "shortest_distance_across_A": 2.66, "contact_potential_eV": 2.92}, "standard_errors": {}, "definitions": {"work_of_separation_J_per_m2": "The energy to part the interface into two relaxed slabs, with the film still strained.", "shortest_distance_across_A": "The shortest distance between an atom of the substrate and one of the film.", "contact_potential_eV": "The film's work function less the substrate's, on the bare faces that join."}, "search": ["the learned potential PET-MAD, with D3's dispersion, relaxed 32 placings, and has a work of separation of 2.66 J/m² for this one", "BaAg₂ ends, before relaxing and in one cell of its face, in BaAg, Ag at 1.1 Å, Ag at 2.3 Å"], "other_endings": [], "bonding": "shortest distance across 2.66 Å (Pd–Ag, the film's atom first); contacts within 1.17 times their covalent radii and 0.7 Å of both atoms' shortest: Pd–Ag 21.0 per nm² at 2.66–2.96 Å, Pd–Ba 8.7 per nm² at 2.88–3.43 Å", "structure": {"cell_A": [[4.95, 0.0, 0.0], [0.0, 11.563, 0.0], [0.0, 0.0, 35.84]], "symbols": "Ba Ag Ag Ag Ag Ba Ba Ag Ag Ag Ag Ba Ba Ag Ag Ag Ag Ba Ba Ag Ag Ag Ag Ba Pd Pd Pd Pd Pd Pd Pd Pd Pd Pd Pd Pd Pd Pd Pd Pd Pd Pd Pd Pd Pd Pd Pd Pd Pd Pd Pd Pd Pd Pd Pd Pd Pd Pd Pd Pd Pd Pd Pd Pd Pd Pd Pd Pd Pd Pd Pd Pd", "substrate_atoms": 24, "positions_from_the_learned_potential_A": [[0.0, 2.18, 6.77], [0.0, 5.67, 7.2], [2.48, 4.56, 7.82], [2.48, 2.04, 9.13], [0.0, 0.98, 10.11], [4.95, 4.42, 10.23], [2.48, 1.8, 12.83], [2.48, 5.18, 12.47], [0.0, 4.19, 13.61], [0.17, 2.71, 15.97], [2.65, 1.51, 16.12], [2.48, 5.01, 15.86], [2.48, 7.97, 6.77], [2.48, 11.45, 7.2], [0.0, 10.34, 7.82], [0.0, 7.82, 9.13], [2.48, 6.76, 10.11], [2.47, 10.2, 10.23], [0.0, 7.59, 12.83], [4.95, 10.96, 12.47], [2.48, 9.96, 13.61], [2.33, 8.48, 15.97], [4.8, 7.29, 16.13], [0.02, 10.81, 15.86], [4.6, 10.07, 29.07], [0.47, 8.62, 26.91], [1.28, 7.18, 24.78], [4.58, 10.07, 22.64], [0.46, 8.61, 20.5], [3.8, 8.68, 18.3], [4.6, 1.4, 29.07], [0.47, 11.51, 26.91], [1.28, 10.07, 24.78], [4.55, 1.39, 22.63], [0.41, 11.49, 20.47], [3.6, 11.55, 18.31], [2.12, 11.51, 29.07], [2.94, 10.07, 26.91], [3.76, 8.62, 24.78], [2.08, 11.52, 22.64], [2.92, 10.07, 20.5], [1.31, 10.0, 18.29], [4.6, 4.29, 29.07], [0.47, 2.84, 26.91], [1.28, 1.39, 24.78], [4.56, 4.29, 22.64], [0.38, 2.83, 20.49], [3.63, 2.89, 18.29], [2.12, 2.84, 29.07], [2.94, 1.39, 26.91], [3.76, 11.51, 24.78], [2.08, 2.85, 22.63], [2.85, 1.42, 20.48], [1.1, 1.38, 18.3], [4.6, 7.18, 29.07], [0.47, 5.73, 26.91], [1.28, 4.29, 24.78], [4.58, 7.18, 22.65], [0.47, 5.74, 20.5], [3.81, 5.8, 18.31], [2.12, 5.73, 29.07], [2.94, 4.28, 26.91], [3.76, 2.84, 24.78], [2.11, 5.73, 22.65], [2.89, 4.32, 20.47], [1.15, 4.25, 18.29], [2.12, 8.62, 29.07], [2.94, 7.17, 26.91], [3.76, 5.73, 24.78], [2.11, 8.62, 22.65], [2.95, 7.19, 20.51], [1.38, 7.15, 18.31]], "relaxed_positions_A": [[0.0, 2.18, 6.77], [0.0, 5.67, 7.2], [2.48, 4.56, 7.82], [2.48, 2.04, 9.13], [0.0, 0.98, 10.11], [4.95, 4.42, 10.23], [2.48, 1.82, 12.83], [2.48, 5.2, 12.47], [0.0, 4.2, 13.6], [0.15, 2.69, 15.97], [2.64, 1.52, 16.14], [2.48, 5.01, 15.87], [2.48, 7.97, 6.77], [2.48, 11.45, 7.2], [0.0, 10.34, 7.82], [0.0, 7.82, 9.13], [2.48, 6.76, 10.11], [2.47, 10.2, 10.23], [0.0, 7.6, 12.84], [4.95, 10.98, 12.48], [2.48, 9.98, 13.61], [2.33, 8.47, 15.99], [4.8, 7.31, 16.16], [0.02, 10.81, 15.87], [4.59, 10.07, 29.07], [0.46, 8.63, 26.91], [1.28, 7.18, 24.77], [4.58, 10.07, 22.65], [0.46, 8.62, 20.51], [3.79, 8.67, 18.31], [4.59, 1.4, 29.07], [0.46, 11.52, 26.91], [1.28, 10.07, 24.77], [4.56, 1.39, 22.63], [0.41, 11.49, 20.47], [3.59, 11.56, 18.32], [2.12, 11.52, 29.07], [2.94, 10.07, 26.91], [3.76, 8.63, 24.77], [2.09, 11.52, 22.64], [2.92, 10.07, 20.51], [1.32, 9.99, 18.31], [4.59, 4.29, 29.07], [0.46, 2.84, 26.91], [1.28, 1.4, 24.77], [4.57, 4.3, 22.64], [0.38, 2.84, 20.51], [3.64, 2.88, 18.3], [2.12, 2.85, 29.07], [2.94, 1.4, 26.91], [3.76, 11.52, 24.77], [2.09, 2.86, 22.64], [2.84, 1.42, 20.5], [1.1, 1.4, 18.31], [4.59, 7.18, 29.07], [0.46, 5.74, 26.91], [1.28, 4.29, 24.77], [4.58, 7.18, 22.66], [0.48, 5.74, 20.51], [3.81, 5.8, 18.33], [2.12, 5.74, 29.07], [2.94, 4.29, 26.91], [3.76, 2.85, 24.77], [2.11, 5.74, 22.65], [2.89, 4.32, 20.47], [1.14, 4.24, 18.3], [2.12, 8.63, 29.07], [2.94, 7.18, 26.91], [3.76, 5.74, 24.77], [2.11, 8.63, 22.66], [2.95, 7.19, 20.52], [1.38, 7.16, 18.33]], "largest_force_eV_per_A": 0.014}, "notes_on_the_results": {"warnings": ["The interface has rearranged, moving an atom of Ag in BaAg₂ by 1.5 Å. The work includes that, and another search could end elsewhere."]}, "run_times": ["structure search with the learned potential PET-MAD and D3 (72 atoms): 103 s on 16 vCPUs (AMD EPYC).", "r²SCAN+rVV10 relaxation of a slab in our DFT code, 2 runs (48 to 72 atoms): 33 to 154 s each on 16 vCPUs (Intel Xeon).", "r²SCAN+rVV10 single point of a slab in our DFT code, 2 runs (48 to 72 atoms): 108 to 219 s each on 16 vCPUs (AMD EPYC, Intel Xeon).", "r²SCAN+rVV10 relaxation of a slab in our DFT code (24 atoms): 32 s on 16 vCPUs (AMD EPYC).", "r²SCAN+rVV10 single point of a slab in our DFT code (24 atoms): 100 s on 16 vCPUs (AMD EPYC)."]}